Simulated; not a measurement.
{"material": "amorphous Hf₀.₉P₀.₁O₂.₀₅ on monolayer MoS₂", "family": "amorphous insulators on monolayer channels", "design": {"channel": "MoS2", "host": "Hf", "guest": "P", "share": 0.1, "nitrogen": 0}, "what": "one periodic stack of amorphous Hf₀.₉P₀.₁O₂.₀₅ and monolayer MoS₂, with two interfaces", "formula": "Hf33Mo12H8O80P4S24", "method": "A stack is periodic, with one perfect trigonal prismatic sheet of 12 formula units between the two faces of a film of the insulator. The film was melted and quenched alone by the learned potential PET-MAD, with every mass set to 25 u, and four hydrogens on each face, which extra anions balance (two H₂O in an oxide). Restraints kept it within 21 Å, the anions apart, and each hydrogen on an anion near its face. That potential, with D3's dispersion, laid the sheet on the film and set the stack's height. Then r²SCAN+rVV10 relaxed its atoms for up to about eight steps at Γ, and r²SCAN at one other k-point lined up the sheet and the film's middle by the potentials at their atoms. The insulator's edges are medians over 6 cells of the glass alone, which PET-MAD quenched and r²SCAN relaxed. They are from PBE0 with 1/ε∞ of exact exchange, in one snapshot of PET-MAD's zero-point and 300 K vibrations. The sheet is cut from the 2H crystal, as r²SCAN+rVV10 relaxes that. Its edges are the free sheet's in HSE06, each moved as spin–orbit coupling moves r²SCAN's. The code is our DFT code, but for the crystal, the spin–orbit shifts and the glass's ε∞, which are VASP's.", "check_against_measurements": {"summary": "This method failed its check, against 20 barriers for holes by photoemission on MoS₂ and WS₂ of one or more layers. A change of insulator was 1.31 eV off (root mean square), where 0.5 was allowed and predicting no change gives 1.28. The values were 1.0 eV off, and the worst, one each of TiO₂ and ZnO, 2.5 eV. Three changes of channel on silica were 0.95 eV off, against 0.57. Six conduction edges by internal photoemission were from 0.4 eV too low to 1.4 eV too high. These figures are from before hydrogen was tethered to the anions in the melt. The channel's gap, which the barrier for electrons subtracts, is unchecked, as are the density, the permittivity and the bonds.", "properties": {}}, "caveats": ["The barriers rest on the dipoles of the film's faces, which the potential and the assumed amount of hydrogen set, and the standard errors leave that out. The potential feels no long-range field, and nothing keeps a film unpolarised. So a stack's barriers are for the film's middle, between faces whose own can differ by 2 eV. An insulator that is grown on a sheet may meet it quite differently, and its screening of the sheet's gap isn't included.", "A stack has a gap if r²SCAN gives it over 0.3 eV at its one k-point. The others are averaged in, and the mean is unsound if they are the majority.", "By our own rule, a cell is partly crystallised if its cations' strongest Bragg peak is over half a perfect crystal's. Glassy ones have 0.15 to 0.4 of it, and some lie between.", "The hybrid's gaps of these glasses can miss those of real films by about 2 eV either way. Silica's is 9.9 eV against a measured 8.9 (Afanas'ev and Stesmans, 2000).", "The quick quench leaves defects in some films, such as molecules of water, or silicon with under four anions."], "against_photoemission": "This very pair wasn't compared. In the check's HfO₂ on multilayer MoS₂, the barrier for holes is 0.19 eV above the median of 2 series of measurements (whose values span 0.2 eV). This design may miss by another amount.", "this_stack": {"electron_barrier_ev": 2.79, "hole_barrier_ev": 1.521, "r2scan_gap_at_one_k_point_ev": 2.065}, "mean_of_all_stacks": {"electron_barrier_ev": 2.424, "hole_barrier_ev": 1.885, "percent_with_a_gap": 100.0}, "partly_crystallised": false, "strongest_bragg_peak_of_the_cations": 0.244, "closest_pair_across_without_hydrogen": {"atoms": "S–O", "angstrom": 2.75}, "hydrogens_on_no_anion": 0, "oxygens_with_two_or_more_hydrogens": 0, "quench_ps": 14.4, "structure_from_learned_potential": {"lattice_angstrom": [[11.0, 0.0, 0.0], [-5.5, 9.526, 0.0], [0.0, 0.0, 23.116]], "sites_fractional": [["Mo", 0.1641, 0.6737, 0.0686], ["S", 0.8288, 0.3385, 0.0001], ["S", 0.8324, 0.3373, 0.1344], ["Mo", 0.33, 0.0092, 0.0704], ["S", 0.9954, 0.6733, 0.0024], ["S", 0.9956, 0.6706, 0.1352], ["Mo", 0.1637, 0.1725, 0.0681], ["S", 0.8295, 0.8381, 0.003], ["S", 0.8312, 0.8432, 0.1365], ["Mo", 0.3323, 0.5061, 0.0686], ["S", 0.9975, 0.1713, 0.0], ["S", 0.9975, 0.1744, 0.1344], ["Mo", 0.4987, 0.8399, 0.0697], ["S", 0.1692, 0.5114, 0.0002], ["S", 0.163, 0.5046, 0.1347], ["Mo", 0.4973, 0.3388, 0.0691], ["S", 0.1638, 0.0053, 0.0018], ["S", 0.1627, 0.0083, 0.137], ["Mo", 0.6649, 0.672, 0.0707], ["S", 0.3319, 0.3396, 0.0013], ["S", 0.33, 0.339, 0.1358], ["Mo", 0.8303, 0.0072, 0.0681], ["S", 0.5017, 0.6729, 0.0036], ["S", 0.4968, 0.6718, 0.1373], ["Mo", 0.6629, 0.1712, 0.0683], ["S", 0.3311, 0.8449, 0.0042], ["S", 0.3306, 0.8405, 0.1365], ["Mo", 0.829, 0.5038, 0.0686], ["S", 0.4953, 0.1721, 0.002], ["S", 0.4992, 0.1747, 0.1369], ["Mo", 0.9973, 0.8408, 0.0698], ["S", 0.6634, 0.506, 0.0022], ["S", 0.6643, 0.5041, 0.1369], ["Mo", 0.998, 0.339, 0.0663], ["S", 0.6619, 0.0041, 0.0009], ["S", 0.6656, 0.0072, 0.1362], ["O", 0.8888, 0.5012, 0.5752], ["Hf", 0.7789, 0.8639, 0.7895], ["Hf", 0.9522, 0.1079, 0.3259], ["O", 0.1462, 0.7793, 0.7625], ["O", 0.484, 0.985, 0.8595], ["O", 0.5508, 0.7201, 0.6007], ["O", 0.6501, 0.6558, 0.7847], ["O", 0.1534, 0.831, 0.634], ["O", 0.6249, 0.8634, 0.8441], ["O", 0.1416, 0.5183, 0.7861], ["Hf", 0.3225, 0.1769, 0.5125], ["O", 0.8039, 0.2341, 0.6425], ["Hf", 0.3442, 0.8864, 0.4811], ["O", 0.7292, 0.9662, 0.3141], ["O", 0.886, 0.5757, 0.4483], ["Hf", 0.354, 0.9528, 0.7855], ["Hf", 0.9526, 0.0325, 0.5462], ["O", 0.6216, 0.0842, 0.3703], ["O", 0.2552, 0.0332, 0.7145], ["Hf", 0.2842, 0.1807, 0.7804], ["Hf", 0.4943, 0.3564, 0.6393], ["Hf", 0.6575, 0.2149, 0.714], ["O", 0.4961, 0.2679, 0.3318], ["O", 0.3776, 0.8781, 0.7057], ["Hf", 0.6104, 0.9187, 0.5404], ["O", 0.8182, 0.1041, 0.5181], ["O", 0.5608, 0.0167, 0.4792], ["Hf", 0.9311, 0.6014, 0.2816], ["O", 0.3683, 0.767, 0.8082], ["Hf", 0.3178, 0.1628, 0.372], ["Hf", 0.0045, 0.2917, 0.7862], ["Hf", 0.7501, 0.7398, 0.6231], ["O", 0.146, 0.6971, 0.5089], ["O", 0.3547, 0.4328, 0.6128], ["O", 0.9906, 0.3684, 0.4777], ["O", 0.4639, 0.8723, 0.3078], ["O", 0.6346, 0.1132, 0.2677], ["O", 0.8102, 0.3382, 0.3867], ["O", 0.9249, 0.907, 0.4741], ["Hf", 0.3323, 0.5747, 0.5637], ["O", 0.2851, 0.1687, 0.6128], ["O", 0.2765, 0.4679, 0.4934], ["O", 0.1492, 0.2336, 0.802], ["Hf", 0.2573, 0.8086, 0.3285], ["O", 0.3262, 0.0539, 0.4428], ["Hf", 0.0318, 0.7974, 0.8311], ["O", 0.0454, 0.3751, 0.8758], ["Hf", 0.4555, 0.5231, 0.7754], ["Hf", 0.0772, 0.5669, 0.4315], ["O", 0.4929, 0.1487, 0.7677], ["O", 0.1557, 0.1986, 0.3576], ["O", 0.7584, 0.6793, 0.5223], ["O", 0.7682, 0.9529, 0.6035], ["O", 0.2275, 0.0043, 0.8311], ["O", 0.1568, 0.4693, 0.3887], ["O", 0.0584, 0.3093, 0.7034], ["Hf", 0.7097, 0.4585, 0.5284], ["Hf", 0.1809, 0.2717, 0.6499], ["O", 0.4107, 0.6426, 0.7204], ["O", 0.0303, 0.5674, 0.683], ["Hf", 0.5251, 0.8286, 0.6708], ["Hf", 0.8549, 0.0923, 0.6766], ["O", 0.3328, 0.2889, 0.4396], ["P", 0.7624, 0.5554, 0.4101], ["O", 0.6617, 0.4094, 0.7063], ["P", 0.4823, 0.8456, 0.8586], ["O", 0.8681, 0.7154, 0.245], ["O", 0.8399, 0.3374, 0.7586], ["Hf", 0.2216, 0.6613, 0.7196], ["Hf", 0.2228, 0.577, 0.8656], ["Hf", 0.9076, 0.317, 0.5637], ["O", 0.1466, 0.6969, 0.2539], ["O", 0.9666, 0.2423, 0.2695], ["O", 0.288, 0.6814, 0.6324], ["O", 0.983, 0.9571, 0.2939], ["O", 0.6489, 0.0235, 0.7083], ["O", 0.4046, 0.7469, 0.9086], ["O", 0.051, 0.6534, 0.3537], ["O", 0.1124, 0.4698, 0.5824], ["O", 0.8911, 0.607, 0.8104], ["P", 0.779, 0.7795, 0.4717], ["P", 0.612, 0.0012, 0.3134], ["O", 0.7261, 0.8421, 0.6991], ["O", 0.6335, 0.4507, 0.4431], ["O", 0.2422, 0.9734, 0.3282], ["O", 0.7368, 0.2928, 0.512], ["O", 0.866, 0.0832, 0.7698], ["O", 0.3642, 0.3408, 0.7145], ["Hf", 0.0469, 0.8958, 0.6856], ["O", 0.4482, 0.3467, 0.8222], ["O", 0.3156, 0.9953, 0.547], ["O", 0.868, 0.697, 0.6821], ["O", 0.4128, 0.7635, 0.5188], ["O", 0.9228, 0.1552, 0.4076], ["Hf", 0.7671, 0.1849, 0.4431], ["O", 0.6592, 0.5303, 0.6075], ["O", 0.0394, 0.0725, 0.6821], ["O", 0.5066, 0.3219, 0.5476], ["Hf", 0.151, 0.3182, 0.4362], ["O", 0.9684, 0.8841, 0.7678], ["O", 0.8169, 0.4072, 0.2591], ["O", 0.0059, 0.202, 0.5994], ["O", 0.5251, 0.1908, 0.6467], ["Hf", 0.3535, 0.0026, 0.6329], ["O", 0.1441, 0.7233, 0.8837], ["O", 0.5064, 0.9505, 0.6065], ["O", 0.1321, 0.1632, 0.5092], ["O", 0.7628, 0.5302, 0.3456], ["O", 0.6679, 0.8208, 0.4752], ["O", 0.3638, 0.5271, 0.8468], ["O", 0.8847, 0.85, 0.8668], ["O", 0.9512, 0.8811, 0.5993], ["O", 0.2741, 0.7641, 0.4103], ["Hf", 0.8611, 0.5351, 0.7316], ["Hf", 0.0898, 0.6423, 0.5938], ["Hf", 0.6808, 0.2867, 0.3202], ["O", 0.7653, 0.7032, 0.4122], ["H", 0.1825, 0.7256, 0.2151], ["H", 0.8975, 0.811, 0.2601], ["H", 0.0724, 0.9618, 0.3006], ["H", 0.9251, 0.2967, 0.2567], ["H", 0.2041, 0.7861, 0.9138], ["H", 0.0242, 0.3168, 0.9097], ["H", 0.8422, 0.8303, 0.9048], ["H", 0.4377, 0.3605, 0.8627]]}, "structure_after_r2scan": {"lattice_angstrom": [[11.0, 0.0, 0.0], [-5.5, 9.526, 0.0], [0.0, 0.0, 23.116]], "sites_fractional": [["Mo", 0.1729, 0.6858, 0.0689], ["S", 0.8373, 0.3506, 0.0009], ["S", 0.8412, 0.349, 0.1358], ["Mo", 0.3392, 0.0203, 0.0714], ["S", 0.0034, 0.6854, 0.0029], ["S", 0.0054, 0.6828, 0.1364], ["Mo", 0.1729, 0.1853, 0.0693], ["S", 0.8383, 0.8496, 0.0039], ["S", 0.8407, 0.8553, 0.1384], ["Mo", 0.3415, 0.5191, 0.0694], ["S", 0.0063, 0.1834, 0.0008], ["S", 0.0063, 0.1868, 0.136], ["Mo", 0.507, 0.8513, 0.0704], ["S", 0.177, 0.5221, 0.0001], ["S", 0.172, 0.5171, 0.1356], ["Mo", 0.5067, 0.3518, 0.0704], ["S", 0.1729, 0.0176, 0.0027], ["S", 0.1722, 0.0203, 0.1386], ["Mo", 0.674, 0.6843, 0.0722], ["S", 0.3411, 0.3519, 0.0019], ["S", 0.3389, 0.3518, 0.1373], ["Mo", 0.839, 0.0189, 0.0692], ["S", 0.5119, 0.6857, 0.0042], ["S", 0.5055, 0.6841, 0.1387], ["Mo", 0.6724, 0.1837, 0.0693], ["S", 0.3408, 0.8569, 0.0042], ["S", 0.3392, 0.8515, 0.1378], ["Mo", 0.8383, 0.5162, 0.0697], ["S", 0.5048, 0.1848, 0.0027], ["S", 0.5084, 0.1864, 0.1382], ["Mo", 0.0063, 0.8525, 0.071], ["S", 0.6725, 0.5188, 0.003], ["S", 0.6735, 0.5161, 0.1388], ["Mo", 0.0066, 0.3518, 0.0672], ["S", 0.6709, 0.0162, 0.0016], ["S", 0.674, 0.0187, 0.1374], ["O", 0.8862, 0.4976, 0.5752], ["Hf", 0.7759, 0.8615, 0.7884], ["Hf", 0.9494, 0.1051, 0.3256], ["O", 0.1428, 0.7774, 0.7617], ["O", 0.4818, 0.9818, 0.86], ["O", 0.5487, 0.7176, 0.6009], ["O", 0.6471, 0.6525, 0.7829], ["O", 0.151, 0.8269, 0.634], ["O", 0.6219, 0.8598, 0.8441], ["O", 0.1388, 0.5163, 0.7856], ["Hf", 0.3197, 0.1722, 0.5125], ["O", 0.8019, 0.231, 0.6423], ["Hf", 0.341, 0.8823, 0.4811], ["O", 0.7267, 0.9634, 0.3125], ["O", 0.8817, 0.5694, 0.4491], ["Hf", 0.3516, 0.9506, 0.7856], ["Hf", 0.9496, 0.0298, 0.5449], ["O", 0.6193, 0.0801, 0.3696], ["O", 0.2531, 0.0302, 0.7144], ["Hf", 0.2791, 0.1763, 0.78], ["Hf", 0.4917, 0.3521, 0.6385], ["Hf", 0.6546, 0.2111, 0.7136], ["O", 0.492, 0.2628, 0.3322], ["O", 0.3747, 0.8743, 0.7058], ["Hf", 0.608, 0.9159, 0.5405], ["O", 0.816, 0.102, 0.5183], ["O", 0.5582, 0.0138, 0.4791], ["Hf", 0.9277, 0.5965, 0.2835], ["O", 0.366, 0.7647, 0.808], ["Hf", 0.3134, 0.1577, 0.3723], ["Hf", 0.0014, 0.289, 0.7852], ["Hf", 0.7488, 0.7365, 0.6226], ["O", 0.1448, 0.6929, 0.5095], ["O", 0.3532, 0.4298, 0.6114], ["O", 0.9878, 0.3628, 0.4774], ["O", 0.4607, 0.8692, 0.3071], ["O", 0.6297, 0.1098, 0.2671], ["O", 0.8048, 0.3345, 0.3877], ["O", 0.9274, 0.9025, 0.4736], ["Hf", 0.3299, 0.5722, 0.5632], ["O", 0.2821, 0.1649, 0.6123], ["O", 0.2732, 0.4665, 0.4925], ["O", 0.1451, 0.2302, 0.8021], ["Hf", 0.2543, 0.8037, 0.3289], ["O", 0.3229, 0.0491, 0.4427], ["Hf", 0.0275, 0.7932, 0.8301], ["O", 0.0438, 0.3727, 0.8754], ["Hf", 0.4529, 0.5184, 0.7745], ["Hf", 0.0758, 0.5623, 0.4319], ["O", 0.4911, 0.145, 0.7676], ["O", 0.1515, 0.1941, 0.3579], ["O", 0.7575, 0.6765, 0.5224], ["O", 0.7668, 0.9491, 0.6027], ["O", 0.2239, 0.0012, 0.8307], ["O", 0.1523, 0.4643, 0.3879], ["O", 0.0576, 0.3075, 0.7031], ["Hf", 0.7074, 0.4538, 0.5284], ["Hf", 0.1788, 0.2693, 0.6487], ["O", 0.4073, 0.6385, 0.7208], ["O", 0.027, 0.5635, 0.6826], ["Hf", 0.522, 0.8242, 0.6711], ["Hf", 0.853, 0.0887, 0.6756], ["O", 0.3306, 0.2845, 0.4399], ["P", 0.7587, 0.55, 0.4107], ["O", 0.6583, 0.4061, 0.7055], ["P", 0.4795, 0.8424, 0.8586], ["O", 0.8689, 0.7127, 0.2455], ["O", 0.8371, 0.3344, 0.7579], ["Hf", 0.2182, 0.6586, 0.7191], ["Hf", 0.221, 0.5739, 0.8648], ["Hf", 0.9058, 0.3138, 0.5636], ["O", 0.1428, 0.6906, 0.2548], ["O", 0.9607, 0.2412, 0.2707], ["O", 0.2855, 0.6785, 0.6321], ["O", 0.9849, 0.9604, 0.2891], ["O", 0.646, 0.0202, 0.7076], ["O", 0.4014, 0.7436, 0.9086], ["O", 0.0476, 0.6491, 0.3551], ["O", 0.1108, 0.4664, 0.5821], ["O", 0.8879, 0.6035, 0.8097], ["P", 0.7802, 0.7769, 0.4717], ["P", 0.6091, 0.9979, 0.3124], ["O", 0.7243, 0.8395, 0.6985], ["O", 0.6287, 0.4467, 0.4435], ["O", 0.2375, 0.9673, 0.3286], ["O", 0.7344, 0.289, 0.5119], ["O", 0.8629, 0.0801, 0.7688], ["O", 0.3609, 0.3368, 0.7138], ["Hf", 0.0449, 0.8933, 0.6853], ["O", 0.4436, 0.342, 0.8222], ["O", 0.3138, 0.9912, 0.5471], ["O", 0.8654, 0.6942, 0.6819], ["O", 0.4127, 0.7606, 0.518], ["O", 0.9178, 0.1484, 0.4072], ["Hf", 0.7636, 0.1798, 0.4431], ["O", 0.6564, 0.5267, 0.6073], ["O", 0.0387, 0.071, 0.6821], ["O", 0.5044, 0.316, 0.5473], ["Hf", 0.1489, 0.3146, 0.4358], ["O", 0.9651, 0.8814, 0.7673], ["O", 0.8161, 0.4031, 0.2601], ["O", 0.0026, 0.1978, 0.5992], ["O", 0.5219, 0.1862, 0.6466], ["Hf", 0.3519, 0.9979, 0.6328], ["O", 0.1431, 0.722, 0.8829], ["O", 0.5035, 0.9457, 0.6065], ["O", 0.13, 0.1621, 0.5097], ["O", 0.7585, 0.5252, 0.3461], ["O", 0.6721, 0.8222, 0.4758], ["O", 0.3621, 0.525, 0.8457], ["O", 0.8795, 0.8452, 0.8662], ["O", 0.9501, 0.8803, 0.5993], ["O", 0.2722, 0.7602, 0.4103], ["Hf", 0.8571, 0.5304, 0.731], ["Hf", 0.0863, 0.6381, 0.5942], ["Hf", 0.6769, 0.2823, 0.3208], ["O", 0.7632, 0.6988, 0.4125], ["H", 0.1793, 0.72, 0.2163], ["H", 0.8986, 0.8104, 0.2584], ["H", 0.0719, 0.9613, 0.2979], ["H", 0.9189, 0.2962, 0.2582], ["H", 0.2098, 0.7909, 0.9098], ["H", 0.0262, 0.3113, 0.9081], ["H", 0.8294, 0.8169, 0.9025], ["H", 0.4334, 0.3572, 0.8625]]}, "definitions": "The barrier for holes is the channel's valence edge less the insulator's, and that for electrons is the insulator's conduction edge less the channel's. By our own rule, the glass's valence edge passes over one filled level for every 20 anions, which in oxides usually puts it 0.2 to 0.7 eV under the highest, and with nitrogen can put it further. Its conduction edge passes over up to as many empty levels that are spread over fewer than ten atoms.", "run_times": ["r²SCAN and HSE06 on the channel in our DFT code, 2 runs (3 to 12 atoms): 8 to 30 s each on 16 vCPUs (AMD EPYC, Intel Xeon).", "melt, quench and vibrations of the glass with PET-MAD, 6 runs (110 atoms): 2,249 to 2,726 s each on 4 vCPUs (AMD EPYC).", "r²SCAN relaxation of the glass in our DFT code, 6 runs (110 atoms): 255 to 842 s each on 16 vCPUs (AMD EPYC).", "levels of the glass in our DFT code, once with HSE06 and twice with dielectric-dependent PBE0, 6 runs (110 atoms): 584 to 987 s each on 16 vCPUs (AMD EPYC, Intel Xeon).", "melt and quench of the film with PET-MAD, 16 runs (125 atoms): 1,835 to 2,173 s each on 4 vCPUs (AMD EPYC).", "relaxation of the sheet on the film with PET-MAD and D3, 16 runs (161 atoms): 470 to 1,150 s each on 4 vCPUs (AMD EPYC).", "r²SCAN+rVV10 relaxation of the stack in our DFT code, 16 runs (161 atoms): 101 to 200 s each on 16 vCPUs (AMD EPYC, Intel Xeon)."]}